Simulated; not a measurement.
{"title": "A matched pair for the selective deposition of Ru: Ru(acac)₃, with no inhibitor, on Co(0001) and on Si₃N₄", "precursor": "Ru(acac)₃ [tris(acetylacetonato)ruthenium]", "co-reactant": "H₂ [hydrogen]", "series": ["Selective deposition: Ru(acac)₃ [tris(acetylacetonato)ruthenium], with no inhibitor, on two surfaces. The first is each member in turn, and the second is amorphous Si₃N₄ with 4.3 NH₂ and 4.3 NH per nm²"], "method": "Plane-wave PAW DFT, on periodic slabs. Learned potentials quenched any glass and proposed the poses and paths, and r²SCAN+rVV10 refined the lowest, so it gives the structures, bond lengths and charges. The other functionals' energies are single points on those structures, with hybrids only where the slab has a gap. A lower pose or path may exist, and only a few sorts of first reaction were searched.", "known_errors": "Such calculations failed our test of whether they predict a measured selectivity. A kinetic rule, which we fixed beforehand, turned their energies into a call of growth on one surface, on the other, or with no selectivity. It was right for 22 of 50 published cases (44%), where always saying “no selectivity” is right for 25. Of the 25 selective cases it got 6 and had 3 backwards, and it called 9 of the other 25 selective. Where all the functionals agreed it was right for 19 of 38. On 24 further cases it got 11, as does that same guess. This tests the slabs, the energies and that rule together, and says nothing of any one energy's accuracy. The simpler comparisons of rates that are given here weren't tested themselves, and neither they nor the methods' agreement should be read as a forecast of whether or where a film grows. Each surface is one small, ideal patch, which is taken to stay as it is. A rate is that of the most reactive site that was found, however scarce, so a face with few such sites can seem as reactive as one with many. Steps, grain boundaries, dirt, later reactions, the precursor's decomposition in the gas and the growth of nuclei are left out, so a ratio of first steps' rates isn't a film's selectivity. This method's transition states missed our check against measurements: r²SCAN+rVV10 put 18 of 19, mostly of small molecules on silicon and metals, lower against the gas than experiments do, and was off by 0.38 eV on average (76% of their mean size, or 3.7 decades in a rate at 250 °C), and rev-vdW-DF2 by 0.30 eV (59%). A second check judged r²SCAN+rVV10's mean errors by pass marks that we fixed beforehand. Its measurements are mostly of small molecules, and its desorptions mostly of weakly bound ones, near 200 K. The 55 free-energy barriers to desorption from metals were 22% off, mostly too high, which passes, but is no better than guessing one value for all (rev-vdW-DF2 was 30% off, mostly too low, and misses). Without Au and Ag r²SCAN+rVV10's error is 32%, which would miss. The 31 on bare oxides and graphite were 18% off, which passes (rev-vdW-DF2 was 29% off, and misses). The 20 prefactors of desorption were 1.5 decades off, mostly too high, which only just passes, but is no better than guessing one value for all. The 16 free-energy barriers to a first reaction on metals were 26% off, mostly too low, which misses (rev-vdW-DF2 was 26% off, mostly too low, and misses). The 14 free-energy barriers to a layer's decomposition on metals were 51% off, mostly too high, which misses, and is no better than guessing one value for all (rev-vdW-DF2 was 50% off, and misses). The worst was four times too high, in a perfect layer that left its fragments no free site, and 3 more layers gave no value. The 10 chances that a precursor reacts at a collision were 4.2 decades off, too high in 8, which misses, and is no better than guessing one value for all (rev-vdW-DF2 was 4.0 decades off, too high in 8, and misses). About half of those references are our estimates from the dose that saturates a face, whereas the calculation is for its best site. The 12 chances that H₂ or CH₄ reacts at a collision with a metal were 1.6 decades off, too high in 12, which passes (rev-vdW-DF2 was 1.0 decades off, too high in 10, and passes). The 43 full layers' densities were 27% off, which misses. On metals the outcome was right for 42 of 43 molecules that react on heating, and 18 of 27 that leave whole, which misses. Another 5 of its slowest cases hadn't ended. No rate was checked for a precursor of Mo, Ru or Hf, on a native oxide, or for any precursor on a layer. The Si₃N₄ slab isn't in its lowest form. The values here count from the slab as it was prepared, unless they say otherwise.", "definitions": "Energies are electronic ones, in eV, with no zero-point term. A binding energy, a top and a reaction energy count from the surface and the molecule apart, and are negative where they lie lower. A reaction's top is its highest saddle, or what stands in for one, and its products may lie higher still. Its barrier is that top above the whole molecule's bound state, as it's given. No barrier was searched between that state and the gas or a path's start, so the desorption barrier is taken as the binding's size. A reaction's values are those of the site where its path was followed, and its product may lie lower at another. A table of the fastest reaction's rates takes each method's own fastest at each temperature. A star marks what is bound to the surface, and ·H a molecule or ligand that has taken up a hydrogen.", "rates": {"about": "Rates are by transition-state theory, from each named method's energies on r²SCAN+rVV10's structures, with a value for each temperature. The spread is the range of the methods' logarithms. rev-vdW-DF2 and optB88-vdW are close kin, so their agreement shows little. Gases are ideal, with their translation, rigid rotation, symmetry number and spin. Calculated vibrations are r²SCAN+rVV10's harmonic ones, of the whole molecule and of the surface's light atoms that it engages. A small imaginary one counts as real, and any under 50 cm⁻¹ is raised to that. Estimated vibrations come from a rule of ours, which turns a gas's rigid motions into soft vibrations and is fitted to calculated ones, so their prefactors are only typical ones. On 919 calculated states, most of them outside that fit, it misses the free energy's thermal part by 12% on average (about 13-fold in a rate at 280 °C), and by far more with bulky ligands, so it's shifted to match a like calculated state where there is one. Every site is taken to cover 0.2 nm², to match the calculated one, to ignore its neighbours and to trap each molecule that strikes it while it's empty. Desorption follows from that by detailed balance. “At once” marks a constant over kT/h, about 10¹³ s⁻¹, where this theory fails and no spread is given. A reaction's rate is how fast an unreacted site is converted for good, if that were its only reaction. A product can fall back until its by-product leaves, or until a further step uses it up, which is assumed to take a second. Only the time that a site spends unreacted is counted, so a rate can exceed that step's. An H atom that splits off an arriving molecule on a metal is assumed not to return. The rate includes the wait for a molecule, so it can't exceed the collisions, and methods that all reach that limit may still differ on the barrier. Tunnelling, other conformers and a weakly bound molecule's free gliding are left out, so the spread isn't the whole error. These are single steps on an ideal face, and not rates of growth.", "celsius": [150, 250, 350], "pressures_Pa": {"precursor": 10, "co-reactant": 100}}, "surfaces": {"Co(0001)": {"is": "bare Co(0001)", "work_function_eV": {"r²SCAN+rVV10": 5.1}}, "Si₃N₄": {"is": "amorphous Si₃N₄ with 4.3 NH₂ and 4.3 NH per nm²", "note": "This is one patch of 1.2 nm² of one glass, whose sites differ from each other and from other patches'. Its top has tetrahedra that share an edge, which may be unusually reactive.", "slab's_band_edges_from_the_vacuum_eV": {"r²SCAN+rVV10": {"highest_filled": -4.53, "lowest_empty": -0.76}, "HSE06-D3(BJ)": {"highest_filled": -5.15, "lowest_empty": -0.75}}}}, "precursor_on_the_clean_surfaces": {"Co(0001)": {"cell": "1.47 nm², 112 atoms before the gas, 3×3 k-points and 540 eV", "doubts": ["Some of these results are doubtful; see the notes after them."], "whole_molecule": {"held_by": "4 bonds between its Ru and the face's Co, 4 bonds between its C and the face's Co and 4 bonds between its O and the face's Co", "shortest_distances_Å": {"its Ru to the face's Co": 2.48, "its C to the face's Co": 2.03, "its O to the face's Co": 1.98}, "its_most_stretched_bond": "Ru–O, by 74%", "bader_charge_of_the_bound_molecule_e": -1.5, "binding_energy_eV": {"r²SCAN+rVV10": -2.82, "rev-vdW-DF2": -2.29, "optB88-vdW": -2.35, "spread": "0.53 eV (19%)"}, "vibrations": "calculated", "desorption": {"log10_prefactor_per_second_at_250_C": 22.0, "log10_rate_constant_per_second": {"r²SCAN+rVV10": [-12.1, -5.5, -1.2], "rev-vdW-DF2": [-5.8, -0.5, 3.1], "optB88-vdW": [-6.6, -1.1, 2.6], "spread": [6.3, 5.0, 4.3]}}}, "fastest_reaction_by_r²SCAN+rVV10_at_250_C": {"equation": "Ru(acac)₃ → Ru(acac)₂* + acac*", "doubts": ["Some of these results are doubtful; see the notes after them."], "sort": "scission of its Ru–acac bond", "lengths_at_its_top_Å": {"Ru–O, parting": 3.08}, "bader_charge_of_the_gas's_atoms_at_its_end_e": -2.21, "reaction_energy_eV": {"r²SCAN+rVV10": -3.5, "rev-vdW-DF2": -2.81, "optB88-vdW": -2.79, "spread": "0.71 eV (20%)"}, "vibrations": "calculated and estimated", "log10_prefactor_per_second_at_250_C": 11.6, "notes_on_the_results": {"doubts": ["A constrained structure stands in for its transition state, so its rate is rough.", "On its path the molecule comes near its periodic image, so the values include that contact.", "Its reaction energy is that of a lower form of the product, to which no way was calculated."]}}, "other_reactions": [{"equation": "Ru(acac)₃ → C₁₅H₂₀O₆Ru* + H*, by C–H scission", "r²SCAN+rVV10": {"reaction_energy_eV": -2.37}}], "notes_on_the_results": {"doubts": ["The bound molecule comes within 2.3 Å of its periodic image, so its energy includes that contact.", "The bound molecule has a bond far longer than in the gas (Ru–O, by 74%), so it's only loosely called whole. Its binding, and the barriers that count from it, are those of a molecule that has already opened or partly come apart."]}}, "Si₃N₄": {"cell": "2.33 nm², 210 atoms before the gas, 1×1 k-points and 540 eV", "doubts": ["Some of these results are doubtful; see the notes after them."], "whole_molecule": {"held_by": "1 hydrogen bond between its O and the face's H", "shortest_distances_Å": {"its O to the face's H": 2.14}, "bader_charge_of_the_bound_molecule_e": -0.03, "binding_energy_eV": {"r²SCAN+rVV10": -1.18, "rev-vdW-DF2": -0.99, "optB88-vdW": -1.36, "HSE06-D3(BJ)": -1.31, "spread": "0.37 eV (31%)"}, "vibrations": "calculated", "desorption": {"log10_prefactor_per_second_at_250_C": 20.3, "log10_rate_constant_per_second": {"r²SCAN+rVV10": [7.5, 10.0, 11.6], "rev-vdW-DF2": [9.8, 11.8, "at once"], "optB88-vdW": [5.4, 8.3, 10.2], "HSE06-D3(BJ)": [5.9, 8.7, 10.5], "spread": [4.4, 3.5, null]}}}, "fastest_reaction_by_r²SCAN+rVV10_at_250_C": {"equation": "N–H* + Ru(acac)₃ → N–Ru(acac)₂* + Hacac", "sort": "exchange of its acac with the face's N–H", "lengths_at_its_top_Å": {"N–H, parting": 1.03, "H–O, forming": 1.74, "Ru–N, forming": 2.65}, "reaction_energy_with_the_by_product_in_the_gas_eV": {"r²SCAN+rVV10": 0.85, "rev-vdW-DF2": 0.79, "optB88-vdW": 0.59, "HSE06-D3(BJ)": 0.57, "spread": "0.28 eV (33%)"}, "the_same_with_the_product_settled_to_a_lower_form_which_the_rates_do_not_use_eV": {"r²SCAN+rVV10": 0.0, "rev-vdW-DF2": -0.03, "optB88-vdW": -0.18, "HSE06-D3(BJ)": -0.25, "spread": "0.25 eV"}, "desorption_barrier_of_the_by_product_eV": {"r²SCAN+rVV10": 1.43, "rev-vdW-DF2": 1.29, "optB88-vdW": 1.54, "HSE06-D3(BJ)": 1.27, "spread": "0.27 eV (19%)"}, "vibrations": "calculated", "log10_prefactor_per_second_at_250_C": 12.7}, "notes_on_the_results": {"doubts": ["D3's coefficients for Ru switch near these structures, by a step of about 0.13 eV for each such atom, so HSE06-D3(BJ)'s values are less sure."]}}}, "co_reactant_on_the_clean_surface": {"Co(0001)": {"cell": "0.84 nm², 64 atoms before the gas, 3×3 k-points and 510 eV", "whole_molecule": {"held_by": "2 bonds between its H and the face's Co", "shortest_distances_Å": {"its H to the face's Co": 1.62}, "its_most_stretched_bond": "H–H, by 18%", "bader_charge_of_the_bound_molecule_e": -0.08, "binding_energy_eV": {"r²SCAN+rVV10": -0.34, "optB88-vdW": -0.21}, "vibrations": "calculated", "desorption": {"log10_prefactor_per_second_at_250_C": 14.1, "log10_rate_constant_per_second": {"r²SCAN+rVV10": [10.8, 11.4, 11.9], "rev-vdW-DF2": [11.6, 12.1, 12.4], "optB88-vdW": [12.4, 12.7, 12.9], "spread": [1.6, 1.3, 1.0]}}}, "fastest_reaction_by_r²SCAN+rVV10_at_250_C": {"equation": "H₂ → H* + H*", "doubts": ["Some of these results are doubtful; see the notes after them."], "sort": "scission of its H–H bond", "lengths_at_its_top_Å": {"H–H, parting": 1.14}, "bader_charge_of_the_gas's_atoms_at_its_end_e": -0.71, "barrier_eV": {"r²SCAN+rVV10": 0.06, "rev-vdW-DF2": 0.06, "optB88-vdW": 0.09, "spread": "0.03 eV"}, "top_eV": {"rev-vdW-DF2": -0.21, "optB88-vdW": -0.11}, "reaction_energy_eV": {"r²SCAN+rVV10": -1.28, "rev-vdW-DF2": -0.98, "optB88-vdW": -0.89, "spread": "0.39 eV (30%)"}, "vibrations": "calculated", "notes_on_the_results": {"doubts": ["By r²SCAN+rVV10 at 250 °C its H could return within a second, so its rate holds only if that H is carried off."]}}, "log10_rate_of_the_fastest_reaction_per_site_per_second": {"r²SCAN+rVV10": [6.3, 6.2, 6.2], "rev-vdW-DF2": [6.2, 6.2, 6.1], "optB88-vdW": [6.1, 6.0, 5.9], "spread": [0.2, 0.2, 0.3]}}}, "co_reactant_on_what_the_precursor_leaves_at_250_C": {"Si₃N₄": {"the_fragment": "It's the product of N–H* + Ru(acac)₃ → N–Ru(acac)₂* + Hacac. The fragment is taken as given. By r²SCAN+rVV10 at 250 °C and 10 Pa it forms at 10^-8.9 s⁻¹ for each site. An atom that is called the face's may be the fragment's.", "cell": "2.33 nm², 238 atoms before the gas, 1×1 k-points and 540 eV", "doubts": ["Some of these results are doubtful; see the notes after them."], "whole_molecule": {"held_by": "no bond or hydrogen bond, going by distances", "shortest_distances_Å": {"its H to the face's C": 2.79}, "bader_charge_of_the_bound_molecule_e": 0.0, "binding_energy_eV": {"r²SCAN+rVV10": -0.1, "rev-vdW-DF2": -0.08, "optB88-vdW": -0.11, "HSE06-D3(BJ)": -0.1, "spread": "0.03 eV (30%)"}, "vibrations": "calculated", "desorption": {"log10_prefactor_per_second_at_250_C": 12.8, "log10_rate_constant_per_second": {"r²SCAN+rVV10": [12.7, 12.8, 12.8], "rev-vdW-DF2": [12.9, 12.9, 12.8], "optB88-vdW": [12.5, 12.6, 12.6], "HSE06-D3(BJ)": [12.6, 12.7, 12.7], "spread": [0.4, 0.3, 0.2]}}}, "fastest_reaction_by_r²SCAN+rVV10_at_250_C": {"equation": "Ru(acac)₂* + H₂ → RuH(acac)* + Hacac", "doubts": ["Its top is the highest structure on the lowest way through all that DFT's search calculated, and may be no true saddle.", "Some of these results are doubtful; see the notes after them."], "sort": "transfer of its hydrogen to the fragment's acac", "lengths_at_its_top_Å": {"H–H, parting": 1.02, "H–O, forming": 1.21, "Ru–H, forming": 1.73}, "barrier_eV": {"r²SCAN+rVV10": 1.21, "rev-vdW-DF2": 1.22, "optB88-vdW": 1.26, "HSE06-D3(BJ)": 1.19, "spread": "0.07 eV (6%)"}, "top_eV": {"r²SCAN+rVV10": 1.11, "rev-vdW-DF2": 1.13, "optB88-vdW": 1.15, "HSE06-D3(BJ)": 1.08, "spread": "0.07 eV (6%)"}, "reaction_energy_with_the_by_product_in_the_gas_eV": {"r²SCAN+rVV10": 1.41, "rev-vdW-DF2": 1.31, "optB88-vdW": 1.58, "HSE06-D3(BJ)": 1.04, "spread": "0.54 eV (38%)"}, "vibrations": "calculated", "log10_prefactor_per_second_at_250_C": 10.1, "notes_on_the_results": {"doubts": ["An approximate top stands in for its transition state, so its rate is rough."]}}, "log10_rate_of_the_fastest_reaction_per_site_per_second": {"r²SCAN+rVV10": [-10.3, -7.7, -6.0], "rev-vdW-DF2": [-10.6, -7.9, -6.1], "optB88-vdW": [-10.9, -8.1, -6.3], "HSE06-D3(BJ)": [-10.0, -7.4, -5.7], "spread": [0.9, 0.7, 0.6]}, "notes_on_the_results": {"doubts": ["D3's coefficients for Ru switch near these structures, by a step of about 0.12 eV for each such atom, so HSE06-D3(BJ)'s values are less sure."]}}}, "comparison": {"about": "These are calculated steps on ideal slabs, and no forecast of whether or where a film grows, even where the methods agree. A rule that we built on such steps called 22 of 50 published cases of selective deposition rightly (44%), where always saying “no selectivity” gets 25. What follows comes from the same states as the rates above. The precursor's uptake is how often an empty site gains it for at least a second. Where the bound molecule stays that long, every collision is assumed to count, less any that a calculated saddle before that state turns back. Otherwise it's the collisions times the chance of its likeliest reaction that leaves its central atom there. It has a range where a product can fall back or carry that atom off, or where the whole molecule, if it ignored its neighbours, would fill most sites but leaves within a second, as the further step that uses that state up takes a second or no time. Where r²SCAN+rVV10 has a by-product leave within that second, its calculated exit is the further step, and gives no range.", "log10_of_the_precursor's_uptake_on_Co(0001)_over_that_on_Si₃N₄": {"r²SCAN+rVV10": [14.2, 13.0, 12.1], "rev-vdW-DF2": [16.0, 14.4, 13.3], "optB88-vdW": [10.5, 10.0, 9.5], "spread": [5.5, 4.4, 3.8]}, "at_250_C": "By r²SCAN+rVV10, on Co(0001) the precursor binds by 2.8 eV and stays, and is assumed to be taken up at every collision, which is an upper limit, as any barrier on its way in is left out. On Co(0001) its bound state already has a bond far longer than in the gas, and so is partly reacted. On Si₃N₄ the precursor is taken up by reacting (N–H* + Ru(acac)₃ → N–Ru(acac)₂* + Hacac), at about 10^-9 s⁻¹. Its calculated uptake is at least tenfold faster on Co(0001) by all 3 methods."}, "run_times": {"about": "Measured hours of all the calculations that this pair draws on, most of which other records share. A card is a GPU.", "programs": ["dft", "dft", "PET-MAD-S 1.6.0", "PET-OMat-S 1.0.0", "simple-dftd3 1.7"], "r²SCAN+rVV10": {"core_hours": 5833.74}, "rev-vdW-DF2": {"core_hours": 75.63}, "optB88-vdW": {"core_hours": 104.25}, "HSE06-D3(BJ)": {"core_hours": 173.87, "card_hours": 0.01}, "ωB97M-V": {"core_hours": 55.15}, "searches, and other runs": {"core_hours": 562.95, "card_hours": 0.14}}}